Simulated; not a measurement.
{"formula": "Mg2HF3", "space_group": "Amm2", "property": "spin–orbit splittings at the band edges", "method": {"name": "r²SCAN with spin–orbit coupling", "program": "dft", "known_error": "In our tests on 11 semiconductors with no atom heavier than tellurium, r²SCAN's split-off energies were typically 5% under the measured ones (in Carrier and Wei, arXiv:cond-mat/0403409), while its gaps are usually too narrow, and its spin splittings have had only one test against measurement (Sakano et al., arXiv:1205.3005)."}, "notes": ["The bands, and so the gap, were made self-consistent with spin–orbit coupling, with no atom moved.", "Coordinates of k are in the reciprocal axes of the conventional cell.", "The remaining notes are on the crystal's structure and ground state.", "The gap of a halide in r²SCAN is typically 25 to 35% too narrow, by our tests."], "structure": {"cell": {"a": 3.039, "b": 6.556, "c": 6.443}, "sites": [["Mg", "2a", 0, 0, 0], ["Mg", "2b", 0.5, 0, 0.4922], ["H", "2a", 0, 0, 0.3], ["F", "2a", 0, 0, 0.6924], ["F", "4e", 0.5, 0.1971, 0.9972]], "relaxed_in": "r²SCAN", "starting_structure": "a calculated one from the Open Quantum Materials Database"}, "values": {"r²SCAN_gap_without_the_coupling_eV": 6.57, "r²SCAN_gap_with_the_coupling_eV": 6.57, "valence_top_at": "zone-boundary point k = (0.5, 0, 0)", "conduction_bottom_at": "zone-boundary point k = (0.5, 0, 0)", "valence_spin_splitting_meV": 0, "valence_spin_splitting_coefficient_α_eV_Å": "under 0.05", "conduction_spin_splitting_meV": 0, "conduction_spin_splitting_coefficient_α_eV_Å": "under 0.05"}, "ground_state": {"method": "r²SCAN", "program": "dft", "energy_above_hull_meV_per_atom": 14, "magnetic_order": "none"}, "notes_on_the_results": {"notes": ["Without the coupling, neither edge is a threefold level that lies clear of the other bands, so no split-off energy is given.", "Spins at the valence edge: the band's two branches lie within 1 meV of each other. Near the zone-boundary point k = (0.5, 0, 0) they have no splitting that is linear in k, or one with a coefficient under 0.05 eV Å.", "Spins at the conduction edge: the band's two branches lie within 1 meV of each other. Near the zone-boundary point k = (0.5, 0, 0) they have no splitting that is linear in k, or one with a coefficient under 0.05 eV Å. The fit gives about 0.005, which is too small to be resolved here."]}, "run_times": {"this_property": ["r²SCAN+SOC single point with band energies (6 atoms, 128 k-points, with a search for the band edges over many further k-points): 7 s on 16 vCPUs (Intel Xeon)."]}}